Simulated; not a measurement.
{"formula": "La8Bi5As", "space_group": "I-4", "property": "Bader charges", "method": {"name": "r²SCAN+rVV10, with Bader's analysis of the density", "program": "our DFT code", "known_error": "In our tests on over 100 crystals, our DFT code's and VASP's mean charges of an element differed by 0.01 e in the median, and by about 0.3 e at most, in perchlorates, where our DFT code's match a calculation with all the electrons."}, "notes": ["A Bader charge is not an oxidation state: in a salt it's usually smaller, and in an alloy it also counts how the atoms share the space.", "Our own script averages the atoms' charges, and gives any maximum of the density on a bond between two like atoms of a non-metal or metalloid to those atoms.", "Electrons between the atoms, as in an electride, count as an atom's unless the density has a maximum there.", "The values leave out spin–orbit coupling."], "caution": "The crystal's structure or ground state is in some doubt; see the notes after the results.", "structure": {"cell": {"a": 9.713, "c": 9.812}, "sites": [["La", "8g", 0.0694, 0.3226, 0.949], ["La", "8g", 0.0717, 0.1976, 0.2988], ["Bi", "2a", 0, 0, 0], ["Bi", "8g", 0.1186, 0.2456, 0.6261], ["As", "2c", 0, 0.5, 0.25]], "relaxed_in": "r²SCAN+rVV10", "starting_structure": "a calculated one from the Alexandria database"}, "values": {"mean_charges_e": {"La": 1.28, "Bi": -1.68, "As": -1.86}, "mean_basin_volumes_Å3": {"La": 26.3, "Bi": 43.3, "As": 35.6}}, "ground_state": {"method": "r²SCAN+rVV10", "program": "our DFT code", "energy_above_hull_meV_per_atom": 35, "magnetic_order": "ferromagnetic"}, "notes_on_the_results": {"notes": ["The remaining notes are on the crystal's structure and ground state.", "DFT often gives a metal weak moments that the real one lacks, so this one's may not be real."]}, "run_times": {"this_property": ["Our DFT code, r²SCAN+rVV10 single point with Bader charges, 2 runs (14 atoms, 192 k-points, spin-polarised): 2.6 to 2.8 min each on 16 vCPUs."]}}